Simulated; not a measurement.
{"formula": "PbTiO3", "space_group": "P4mm", "property": "vacancy", "of": {"defect": "O vacancy", "site": ["O", "2c", 0.5, 0, 0.3486], "charge": 0}, "method": {"name": "r²SCAN supercell, relaxed in a fixed cell", "program": "dft", "known_error": "In 25 pure metals the vacancy's energy was 0.3 eV from the measured one on average and up to 1.1 eV off, and O's in twelve oxides 0.8 eV and up to 1.9; no alloy or metallic compound was checked, and of magnetic compounds only two oxides, whose O vacancies were 0.3 and 0.9 eV too high."}, "notes": ["It is in a supercell of 80 atoms that repeats every 10.9 Å.", "In the compound the chemical potential of O is at most its element's, and wherever it is lower, the vacancy costs less by as much.", "Only the neutral defect was calculated, though in a crystal with a gap a charged one may cost less.", "An element's sites are numbered in the order in which the structure lists them.", "The values leave out spin–orbit coupling.", "The remaining notes are on the crystal's structure and ground state.", "The gap in r²SCAN is typically 20 to 30% too narrow, by our tests."], "caution": "The crystal's structure or ground state is in some doubt; see the notes after the results.", "structure": {"cell": {"a": 3.842, "c": 4.486}, "sites": [["Pb", "1a", 0, 0, 0], ["Ti", "1b", 0.5, 0.5, 0.4515], ["O", "1b", 0.5, 0.5, 0.8396], ["O", "2c", 0.5, 0, 0.3486]], "relaxed_in": "r²SCAN", "starting_structure": "a measured one from the Crystallography Open Database"}, "values": {"formation_energy_with_its_atom_put_in_its_element_eV": 5.28, "the_same_with_no_atom_moved_eV": 5.56, "element_as": "O₂ molecules", "change_of_net_moment_muB": 0.0}, "ground_state": {"method": "r²SCAN", "program": "dft", "energy_above_hull_meV_per_atom": 0, "magnetic_order": "none"}, "notes_on_the_results": {"notes": ["Of the sites that DFT relaxed, the cheapest is O2.", "Relaxing moves the nearest atoms: 2 Ti by 0.13 Å outwards on average.", "The crystal's gap in r²SCAN is 2.15 eV, and the vacancy leaves 2.0 electrons in it, about 1.3 eV above the valence band.", "A learned potential (PET-OMat) gave DFT its first guesses, and found no other low minimum by pushing the atoms around this vacancy. Also relaxed: O1, 0.21 eV higher (its largest move is Ti's 0.08 Å and its highest filled level lies about 1.6 eV above the valence band).", "The remaining notes are on the crystal's structure and ground state.", "Its cell's c ends 8% longer than in the measured structure from which it began, which is beyond the usual error."]}, "run_times": {"this_property": ["The learned potential PET-OMat, relaxations of a supercell with a vacancy (79 atoms, 2 defect positions): 71 s on 16 vCPUs (AMD EPYC).", "r²SCAN relaxation in a fixed cell, 3 runs (2×2×2 k-mesh): from 1.7 min (79 atoms, 8 steps) to 11 min (79 atoms, 19 steps) on 16 vCPUs (AMD EPYC), summing to 16 min.", "r²SCAN single point, 6 runs (79 atoms): from 37 s (2×2×2 k-mesh) to 2.5 min (2×2×2 k-mesh, spin-polarised) on 16 vCPUs (AMD EPYC), summing to 9.8 min.", "r²SCAN single point, 3 runs: from 2 s (5 atoms, 128 k-points) to 73 s (79 atoms, 2×2×2 k-mesh) on 4 vCPUs (AMD EPYC), summing to 78 s.", "Together these used 7.4 vCPU-hours.", "Its runs, timed or not, include those on the perfect crystal, but not any shared ones behind its element's energy."]}}